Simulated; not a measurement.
{"formula": "Cs2AgCl2F2", "space_group": "Cmce", "property": "magnetic ground state among collinear orders", "method": {"name": "r²SCAN+rVV10", "program": "dft", "known_error": "On insulators without a U in our tests, it told rightly whether a magnet has a net moment or is an antiferromagnet in 124 of 135, missed measured ordered moments by 0.4 μB on average, and gave an order to 9 of 22 that really have none. Its competing phases and elements may have used any of our builds. Put on one zero, their energies agreed within 0.13 meV per atom in nine of ten, but about one magnetic run in fifty ended in another state."}, "notes": ["The moments are spins alone, and a site's is that within a sphere whose radius is about 0.4 of its atom's shortest bond.", "Without a U, the gap in r²SCAN+rVV10 of a compound with moments on an open d shell can be several times too narrow."], "caution": "Some of these results are doubtful; see the notes after them.", "values": {"magnetic_order": "ferromagnetic", "kind_of_order_is_decided_in_this_method": false, "net_moment_μB_per_formula_unit": 1.0, "magnetisation_T": 0.064, "site_moments_μB": {"Ag": 0.47, "Cl": 0.11, "F": 0.12}, "list_of_orders": [{"order": "spins opposed in none of the Ag–Ag pairs at 4.82 Å, none at 6.82 Å and all at 8.57 Å", "energy_meV_per_magnetic_atom": 0.0}, {"order": "parallel spins", "energy_meV_per_magnetic_atom": 0}, {"order": "spins opposed in half of the Ag–Ag pairs at 4.82 Å, half at 6.82 Å and half at 8.57 Å", "energy_meV_per_magnetic_atom": 3.8}, {"order": "spins opposed in half of the Ag–Ag pairs at 4.82 Å, half at 6.82 Å and none at 8.57 Å", "energy_meV_per_magnetic_atom": 3.8}, {"order": "spins opposed in all of the Ag–Ag pairs at 4.82 Å, none at 6.82 Å and none at 8.57 Å", "energy_meV_per_magnetic_atom": 11.4}]}, "structure": {"cell": {"a": 15.732, "b": 6.819, "c": 6.818}, "sites": [["Cs", "8d", 0.3772, 0, 0], ["Ag", "4a", 0, 0, 0], ["Cl", "8d", 0.1564, 0, 0], ["F", "8f", 0, 0.2192, 0.2192]], "relaxed_in": "r²SCAN+rVV10", "starting_structure": "a calculated one, made by putting other elements into a structure from the Materials Project or the Crystallography Open Database and relaxing it with the learned potential PET-OMat"}, "ground_state": {"method": "r²SCAN+rVV10", "program": "dft", "energy_above_hull_meV_per_atom": 8}, "notes_on_the_results": {"notes": ["By their coarse meshes of k-points, the list's energies can be several meV off.", "The magnetic order is undecided, since the lowest states are too close to rank with confidence. One of them has opposed spins and no net moment, and the values are for another.", "This is the lowest state found from nine collinear starts. The list's distances and energies, per Ag, are from rougher runs with fewer k-points, on the structure relaxed from parallel spins. With the full k-points, and relaxed only where that promised a gain, the best other state lies within 0.1 meV per Ag of it. In the rougher runs, an opposed order at +3.8 meV per Ag has a gap in r²SCAN+rVV10 that is 0.12 eV wider than parallel spins'. The list leaves out further states, from +3.8 up."]}}